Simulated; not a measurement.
{"formula": "LaCuON", "space_group": "P4/nmm", "property": "magnetic moments under pressure", "method": {"name": "r²SCAN, from cells of slightly less and more volume with the shape and atoms relaxed, at 0 K", "program": "dft", "known_error": "In our tests of r²SCAN on three strongly magnetic metals, the net moment's fall with pressure was within 12% of the measured one in two of them, but three times too small in YFe₂, and in 29 crystals whose d ln m/d ln V was 1 or more, another meta-GGA found no magnetic order in half, and typically differed by a factor of two in the rest."}, "notes": ["The remaining notes are on the crystal's structure and ground state.", "r²SCAN can give a metal moments that are too large, or that the real one lacks, and can choose the wrong order."], "caution": "Some of these results are doubtful; see the notes after them.", "structure": {"origin_choice": 2, "cell": {"a": 3.901, "c": 7.567}, "sites": [["La", "2c", 0.25, 0.25, 0.3293], ["Cu", "2a", 0.75, 0.25, 0], ["O", "2b", 0.75, 0.25, 0.5], ["N", "2c", 0.25, 0.25, 0.9105]], "relaxed_in": "r²SCAN", "starting_structure": "a calculated one from the Open Quantum Materials Database"}, "values": {"log_moment_slope_with_log_volume": null, "hydrostatic_bulk_modulus_GPa": null}, "ground_state": {"method": "r²SCAN", "program": "dft", "energy_above_hull_meV_per_atom": 382, "magnetic_order": "ferromagnetic", "kind_of_order_is_decided_in_this_method": false}, "notes_on_the_results": {"notes": ["Under pressure the cell's shape doesn't follow smoothly, so the numbers that follow may be far off, and don't count as results. With 2% less and more volume (steps of 0.02 in ln V), and the shape and atoms relaxed, in the same magnetic order, the pressure changes by +1.96 and −1.92 GPa, which is a bulk modulus of 97.1 GPa. Each 1% of volume changes a by 0.51% and c by −0.03%. The integral of the spin density's size, which is 0.27 μB per atom, changes by +1.31% when squeezed and by −1.21% when stretched, so d ln m/d ln V is −0.63. The net moment doesn't change.", "In this method a strain lowers the structure's energy, so it is mechanically unstable, and these results are for it with its symmetry kept.", "The remaining notes are on the crystal's structure and ground state.", "Started from a learned potential's guess instead, DFT relaxes the crystal into another form, with space group P4/nmm and 15.37 Å³ per atom, which is 42 meV per atom lower, and which the energy above the hull doesn't count.", "The magnetic order is undecided, since the lowest states are too close to rank with confidence."]}, "run_times": {"this_property": ["r²SCAN relaxation in a fixed cell, 7 runs (8 atoms, 810 k-points, spin-polarised): from 11 s to 39 s (both of those: 4 steps) on 16 vCPUs, summing to 2.5 min."]}}